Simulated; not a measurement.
{"formula": "CaRh2B2", "space_group": "I4/mmm", "property": "electric field gradients and quadrupole couplings", "method": {"name": "r²SCAN", "program": "dft", "known_error": "In our tests on 74 crystals, 83 quadrupole couplings of various elements lay typically 10% from the measured ones, and within 25% four times in five, though small ones can be far off."}, "notes": ["The gradients are for atoms at rest. Vzz is the tensor's principal value of largest size. A coupling is the size of eQVzz/h, for the isotope's tabulated quadrupole moment Q (Stone, IAEA, INDC(NDS)-0833, 2021)."], "caution": "Some of these results are doubtful; see the notes after them.", "structure": {"cell": {"a": 3.859, "c": 9.822}, "sites": [["Ca", "2a", 0, 0, 0], ["Rh", "4d", 0, 0.5, 0.25], ["B", "4e", 0, 0, 0.3348]], "relaxed_in": "r²SCAN", "starting_structure": "a calculated one from the Alexandria database"}, "values": {"sites": {"Ca": {"Vzz_1e21_V_per_m2": -3.59, "asymmetry": 0.0, "isotope": "43Ca", "quadrupole_coupling_size_MHz": 3.54, "highest_NQR_line_MHz": 0.758}, "Rh": {"Vzz_1e21_V_per_m2": 9.96, "asymmetry": 0.0}, "B": {"Vzz_1e21_V_per_m2": 1.11, "asymmetry": 0.0, "Vzz_axis": "along c", "isotope": "11B", "quadrupole_coupling_size_MHz": 1.09, "highest_NQR_line_MHz": 0.546}}}, "ground_state": {"method": "r²SCAN", "program": "dft", "energy_above_hull_meV_per_atom": 65, "magnetic_order": "none"}, "notes_on_the_results": {"notes": ["By Löwdin's projections, B's p orbital along the axis of Vzz holds 0.77 electrons, and the two across it 0.85 each on average. These counts move charge from anions to cations, so they compare only between sites with like neighbours, and to about 0.03 electron. In our tests an imbalance of under 0.2 electron followed the gradient poorly.", "At Ca and Rh, a coarser mesh of k-points may change the gradient by up to a quarter, or by 0.04 × 10²¹ V/m² where it is small.", "The remaining notes are on the crystal's structure and ground state.", "The crystal lies 65 meV per atom above another structure of this formula, a measured one (COD 7209444) in space group Fddd."]}, "run_times": {"this_property": ["r²SCAN single point with electric field gradients, 2 runs (5 atoms): 20 s (3,087 k-points) and 27 s (5,400 k-points) on 4 vCPUs (Intel Xeon).", "r²SCAN single point (5 atoms, 1,200 k-points): 18 s on 4 vCPUs (Intel Xeon).", "Together these used 4.3 vCPU-minutes."]}}